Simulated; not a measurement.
{"formula": "ScCoNiGa", "space_group": "F-43m", "property": "magnetic moments under pressure", "method": {"name": "r²SCAN, from cells of slightly less and more volume with the shape and atoms relaxed, at 0 K", "program": "dft", "known_error": "In our tests of r²SCAN on three strongly magnetic metals, the net moment's fall with pressure was within 12% of the measured one in two of them, but three times too small in YFe₂, and in 29 crystals whose d ln m/d ln V was 1 or more, another meta-GGA found no magnetic order in half, and typically differed by a factor of two in the rest."}, "notes": ["The remaining notes are on the crystal's structure and ground state.", "r²SCAN puts the magnetic metals Cr, Fe and Co too low in energy beside many of their compounds, so one that has been made can seem unstable, most of all where that element is among its competing phases.", "r²SCAN can give a metal moments that are too large, or that the real one lacks, and can choose the wrong order."], "caution": "The crystal's structure or ground state is in some doubt; see the notes after the results.", "values": {"log_moment_slope_with_log_volume": 1.23, "hydrostatic_bulk_modulus_GPa": 136}, "structure": {"cell": {"a": 6}, "sites": [["Sc", "4a", 0, 0, 0], ["Co", "4c", 0.25, 0.25, 0.25], ["Ni", "4d", 0.75, 0.75, 0.75], ["Ga", "4b", 0.5, 0.5, 0.5]], "relaxed_in": "r²SCAN", "starting_structure": "a calculated one from the Open Quantum Materials Database"}, "ground_state": {"method": "r²SCAN", "program": "dft", "energy_above_hull_meV_per_atom": 22, "magnetic_order": "antiferromagnetic"}, "notes_on_the_results": {"notes": ["With 2% less and more volume (steps of 0.02 in ln V), and the shape and atoms relaxed, in the same magnetic order, the pressure changes by +2.84 and −2.60 GPa, which is a bulk modulus of 136 GPa.", "The integral of the spin density's size, which is 0.49 μB per atom, changes by −2.50% when squeezed and by +2.41% when stretched, so d ln m/d ln V is 1.23.", "The remaining notes are on the crystal's structure and ground state.", "In its magnetic order, a distortion strains the crystal by up to 0.3%, which is averaged out in the structure that is given."]}, "run_times": {"this_property": ["r²SCAN relaxation in a fixed cell, 7 runs (8 atoms, 768 k-points, spin-polarised, 1 step): 11 to 34 s each on 16 vCPUs, summing to 2.6 min."]}}